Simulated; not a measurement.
{"formula": "BaSr2Y2Cu2PtO10", "space_group": "Cm", "property": "band gap", "method": {"name": "HSE06, without phonons or spin–orbit coupling, but for the values that name the coupling", "program": "dft", "known_error": "In our tests on nine magnetic oxides of copper, HSE06's gap was always wider than the measured one, by 1.4 eV on average."}, "notes": ["The least direct gap is taken within one spin.", "HSE06's band edges were sought on its k-mesh, at points where the ground state's bands lie at or near their edges, and where its own levels pointed to a narrower gap. So a place that symmetry doesn't fix is usually taken from those bands, and is only rough.", "Excitations within a partly filled d shell can absorb light far below this gap.", "That is with the moments along c, and is only an estimate, since a magnet's band edges may be other states in the two methods.", "Coordinates of k are in the reciprocal axes of the conventional cell.", "The remaining notes are on the crystal's structure and ground state.", "r²SCAN binds monovalent Cu in oxides too weakly against divalent Cu and the metal, by about 0.1 eV for each Cu atom in our test against measurement. So it makes Cu₂O unstable against CuO and Cu, though the real one is stable.", "r²SCAN can choose the wrong magnetic order, or give one to a crystal that really has none."], "structure": {"cell": {"a": 12.286, "b": 5.685, "c": 7.358, "beta": 105.44}, "sites": [["Ba", "2a", -0.0008, 0, -0.0003], ["Sr", "2a", 0.1498, 0, 0.5272], ["Sr", "2a", 0.2979, 0, 0.0523], ["Y", "2a", 0.4597, 0, 0.6546], ["Y", "2a", 0.8386, 0, 0.4002], ["Cu", "2a", 0.5635, 0, 0.3302], ["Cu", "2a", 0.7353, 0, 0.7245], ["Pt", "2a", 0.6481, 0, 0.0279], ["O", "2a", 0.4771, 0, 0.9811], ["O", "2a", 0.8152, 0, 0.0732], ["O", "4b", 0.1328, 0.2703, 0.8111], ["O", "4b", 0.1695, 0.2706, 0.2458], ["O", "4b", 0.3246, 0.2637, 0.6464], ["O", "4b", 0.474, 0.2358, 0.4069]], "relaxed_in": "r²SCAN", "starting_structure": "a calculated one from the Materials Project"}, "values": {"band_gap_eV": 3.51, "gap_type": "indirect", "valence_top_at": "Γ", "conduction_bottom_at": "near k = (0, 0.58, 0)", "least_direct_gap_eV": 3.68, "least_direct_gap_at": "zone-boundary point k = (1, 0, 0)", "band_gap_with_spin_orbit_eV": 3.5, "sizes_of_the_largest_moments_within_atomic_spheres_μB": {"Cu": 0.7}}, "ground_state": {"method": "r²SCAN", "program": "dft", "energy_above_hull_meV_per_atom": 14, "band_gap_eV": 1.43, "band_gap_with_spin_orbit_eV": 1.42, "magnetic_order": "ferrimagnetic"}, "notes_on_the_results": {"notes": ["Both edges belong to the spin of the negative moments.", "The gap with spin–orbit coupling is HSE06's, less the 0.01 eV that the coupling takes from the gap in r²SCAN on this structure.", "The remaining notes are on the crystal's structure and ground state.", "Its opposed Cu moments are equal, as in an antiferromagnet, and it counts as ferrimagnetic only because no symmetry relates their sites."]}, "run_times": {"this_property": ["HSE06 single point with band energies (18 atoms, 30 k-points, bands at 6 k-points, spin-polarised): 81 s on 16 vCPUs (AMD EPYC)."]}}